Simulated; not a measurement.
{"formula": "Ti5WC5", "space_group": "C2/m", "property": "relaxed structure and formation energy", "method": {"name": "r²SCAN", "program": "dft", "known_error": "On alloys and other crystals with few anions or none in our tests, it missed measured formation enthalpies by 0.05 eV per atom and volumes by 1.5% on average. Its competing phases and elements may have used any of our builds. Put on one zero, their energies agreed within 0.13 meV per atom in nine of ten, but about one magnetic run in fifty ended in another state."}, "notes": ["A learned potential took the relaxation's first steps, and DFT finished it. No distortion of lower symmetry was looked for, except any that an order of spins or orbitals brings, so the crystal may be unstable against one.", "The values with spin–orbit coupling rest on a further run, with no atom moved. All the others leave it out.", "The hull is built from a list of measured and predicted phases of these elements, in the same method. Most of those were relaxed by a learned potential and then loosely by DFT, which in a few left the potential's cell as it was.", "In our tests the cohesive energies of 22 transition metals missed by 0.4 eV per atom on average, and a compound carries its elements' errors in proportion.", "The states at the Fermi level are averaged over about 0.1 eV.", "A label such as Ti1 counts that element's sites, in the structure's order.", "The formation energy is relative to ω-Ti (lower in r²SCAN than its usual form), bcc W and graphite.", "Our list of phases has no other structure of this formula, so none was compared."], "structure": {"cell": {"a": 9.675, "b": 4.313, "c": 6.113, "beta": 108.5}, "sites": [["Ti", "2a", 0, 0, 0], ["Ti", "4i", 0.3202, 0, 0.1687], ["Ti", "4i", 0.3293, 0, 0.6536], ["W", "2c", 0, 0, 0.5], ["C", "2d", 0, 0.5, 0.5], ["C", "4i", 0.1661, 0, 0.8353], ["C", "4i", 0.1672, 0, 0.3326]], "relaxed_in": "r²SCAN", "before_relaxation": {"source": "a calculated one from the Alexandria database", "space_group": "C2/m", "cell": {"a": 9.71, "b": 4.327, "c": 6.133, "beta": 108.6}, "sites": [["Ti", "2a", 0, 0, 0], ["Ti", "4i", 0.3206, 0, 0.1692], ["Ti", "4i", 0.3296, 0, 0.6541], ["W", "2c", 0, 0, 0.5], ["C", "2d", 0, 0.5, 0.5], ["C", "4i", 0.1664, 0, 0.8356], ["C", "4i", 0.167, 0, 0.3323]]}}, "values": {"formation_energy_eV_per_atom": -0.819, "energy_above_hull_meV_per_atom": 73, "cohesive_energy_eV_per_atom": 7.13, "band_gap_eV": 0.0, "states_at_fermi_level_per_eV_per_atom": 0.4, "unenhanced_sommerfeld_coefficient_mJ_per_K2_per_mol_of_atoms": 0.95, "density_g_per_cm3": 6.63, "volume_Å3_per_atom": 11.0, "magnetic_order": "none", "formation_energy_with_spin_orbit_eV_per_atom": -0.813, "band_gap_with_spin_orbit_eV": 0.0, "states_at_fermi_level_with_spin_orbit_per_eV_per_atom": 0.4, "dimensions_of_bonding": 3, "is_polar": false, "nearest_neighbours_Å": {"Ti–C": 2.03, "W–C": 2.16}, "neighbours": {"Ti1": "4 C (2 at 2.15 and 2 at 2.16 Å), 10 Ti (2 at 2.94, 4 at 3.11 and 4 at 3.14 Å) and 2 W at 3.06 Å", "Ti2": "5 C at 2.03 to 2.21 Å, 10 Ti at 2.94 to 3.22 Å and 2 W at 3.09 Å", "Ti3": "5 C at 2.09 to 2.20 Å, 9 Ti at 2.94 to 3.22 Å and 3 W (1 at 3.02 and 2 at 3.04 Å)", "W": "6 C (2 at 2.16 and 4 at 2.17 Å) and 12 Ti at 3.02 to 3.09 Å [WC₆ octahedron]", "C1": "4 Ti (2 at 2.14 and 2 at 2.21 Å) and 2 W at 2.16 Å", "C2": "5 Ti at 2.11 to 2.20 Å and 1 W at 2.17 Å", "C3": "5 Ti (1 at 2.03, 1 at 2.09 and 3 at 2.16 Å) and 1 W at 2.17 Å"}, "lowest_mixture_of_other_formulas": [{"formula": "TiC", "space_group": "Fm-3m", "share_of_atoms": 0.909, "formation_energy_eV_per_atom": -0.98, "structure_is_from": "the Materials Project"}, {"formula": "W", "share_of_atoms": 0.091}], "energy_above_that_mixture_meV_per_atom": 73}, "notes_on_the_results": {"notes": ["Through its 4 C, Ti1 shares edges with 2 Ti and 2 W, and corners with 12 Ti (Ti–C–Ti 92 to 180°). Through its 5 C, Ti2 shares edges with 6 Ti and 2 W, and corners with 7 Ti (Ti–C–Ti 94 to 180°) and 2 W. Through its 5 C, Ti3 shares edges with 5 Ti and 3 W, and corners with 9 Ti (Ti–C–Ti 92 to 180°). Through its 6 C, W shares edges with 12 Ti, and corners with 4 Ti and 2 W (W–C–W 180°).", "No lower state came from starting with parallel or opposed spins."]}, "run_times": {"relaxation_and_ground_state": ["The learned potential PET-MAD, first guess at the structure, which DFT may not use (11 atoms): 14 s on 4 vCPUs (Intel Xeon).", "r²SCAN single point, 3 runs (11 atoms): from 10 s (288 k-points, light settings) to 14 s (72 k-points, spin-polarised) on 4 vCPUs, summing to 34 s.", "r²SCAN single point, 9 runs: from 7 s (11 atoms, 288 k-points, spin-polarised, light settings) to 19 s (11 atoms, 800 k-points) on 16 vCPUs (AMD EPYC), summing to 1.7 min.", "r²SCAN relaxation (11 atoms, 288 k-points, 5 steps): 12 s on 16 vCPUs (AMD EPYC).", "r²SCAN single point with band energies (11 atoms, 420 k-points, bands at 463 k-points): 13 s on 16 vCPUs (AMD EPYC).", "r²SCAN single point with density of states (11 atoms, 240 k-points, 1,920-point k-mesh for the density of states): 9 s on 16 vCPUs (AMD EPYC).", "r²SCAN+SOC single point with density of states (11 atoms, 240 k-points, 1,920-point k-mesh for the density of states): 41 s on 16 vCPUs (AMD EPYC).", "Together these used 50 vCPU-minutes."]}}